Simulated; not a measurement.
{"formula": "Ba2Pd6SbAs", "space_group": "R-3m", "property": "relaxed structure and formation energy", "method": {"name": "r²SCAN", "program": "dft", "known_error": "On compounds other than oxides and halides in our tests, it missed measured formation enthalpies by 0.06 eV per atom and volumes by 1.6% on average. Its competing phases and elements may have used any of our builds. Put on one zero, their energies agreed within 0.13 meV per atom in nine of ten, but about one magnetic run in fifty ended in another state."}, "notes": ["A learned potential took the relaxation's first steps, and DFT finished it. No distortion of lower symmetry was looked for, except any that an order of spins or orbitals brings, so the crystal may be unstable against one.", "The values with spin–orbit coupling rest on a further run, with no atom moved. All the others leave it out.", "The hull is built from a list of measured and predicted phases of these elements, in the same method. Most of those were relaxed by a learned potential and then loosely by DFT, which in a few left the potential's cell as it was.", "In our tests the cohesive energies of 22 transition metals missed by 0.4 eV per atom on average, and a compound carries its elements' errors in proportion.", "The states at the Fermi level are averaged over about 0.1 eV.", "Our list of phases has no other structure of this formula, so none was compared."], "structure": {"cell": {"a": 6.737, "c": 17.534}, "sites": [["Ba", "6c", 0, 0, 0.2818], ["Pd", "18h", 0.1398, 0.8602, 0.1163], ["Sb", "3a", 0, 0, 0], ["As", "3b", 0, 0, 0.5]], "relaxed_in": "r²SCAN", "before_relaxation": {"source": "a calculated one from the Alexandria database", "space_group": "R-3m", "cell": {"a": 6.789, "c": 17.764}, "sites": [["Ba", "6c", 0, 0, 0.2812], ["Pd", "18h", 0.1403, 0.8597, 0.1155], ["Sb", "3a", 0, 0, 0], ["As", "3b", 0, 0, 0.5]]}}, "values": {"formation_energy_eV_per_atom": -0.707, "energy_above_hull_meV_per_atom": 48, "cohesive_energy_eV_per_atom": 4.12, "band_gap_eV": 0.0, "states_at_fermi_level_per_eV_per_atom": 0.52, "unenhanced_sommerfeld_coefficient_mJ_per_K2_per_mol_of_atoms": 1.23, "density_g_per_cm3": 8.02, "volume_Å3_per_atom": 22.97, "magnetic_order": "none", "formation_energy_with_spin_orbit_eV_per_atom": -0.701, "band_gap_with_spin_orbit_eV": 0.0, "states_at_fermi_level_with_spin_orbit_per_eV_per_atom": 0.52, "dimensions_of_bonding": 3, "is_polar": false, "nearest_neighbours_Å": {"Pd–As": 2.42, "Pd–Sb": 2.61, "Ba–Pd": 3.33}, "neighbours": {"Ba": "12 Pd (3 at 3.33, 6 at 3.57 and 3 at 3.71 Å), 1 As at 3.83 Å, 3 Sb at 3.99 Å and 3 Ba at 4.29 Å [3 more As at 4.38 Å]", "Pd": "1 As at 2.42 Å, 1 Sb at 2.61 Å, 4 Pd (2 at 2.82 and 2 at 2.87 Å) and 4 Ba (1 at 3.33, 2 at 3.57 and 1 at 3.71 Å)", "Sb": "6 Pd at 2.61 Å and 6 Ba at 3.99 Å [icosahedron]", "As": "6 Pd at 2.42 Å and 2 Ba at 3.83 Å"}, "lowest_mixture_of_other_formulas": [{"formula": "BaPd3As", "space_group": "I4_1md", "share_of_atoms": 0.5, "formation_energy_eV_per_atom": -0.769, "structure_is_by_analogy": true}, {"formula": "BaPd3Sb", "space_group": "I4_1md", "share_of_atoms": 0.5, "formation_energy_eV_per_atom": -0.74, "structure_is_by_analogy": true}], "energy_above_that_mixture_meV_per_atom": 48}, "notes_on_the_results": {"notes": ["The formation energy is relative to bcc Ba, fcc Pd (ferromagnetic in r²SCAN, unlike the real metal; the moments lower that metal by about 10 meV per Pd atom), rhombohedral Sb and black As (not its usual form).", "No lower state came from starting with parallel spins."]}, "run_times": {"relaxation_and_ground_state": ["The learned potential PET-MAD, first guess at the structure, which DFT may not use (10 atoms): 9 s on 4 vCPUs (AMD EPYC).", "r²SCAN single point, 5 runs (10 atoms): from 11 s (162 k-points, light settings) to 21 s (432 k-points) on 4 vCPUs (AMD EPYC), summing to 75 s.", "r²SCAN relaxation (10 atoms, 6×6×6 k-mesh, 5 steps): 8 s on 16 vCPUs (AMD EPYC).", "r²SCAN single point with band energies (10 atoms, 6×6×6 k-mesh, bands at 111 k-points): 18 s on 16 vCPUs (AMD EPYC).", "r²SCAN single point with density of states (10 atoms, 108 k-points, 864-point k-mesh for the density of states): 10 s on 16 vCPUs (AMD EPYC).", "r²SCAN+SOC single point with density of states (10 atoms, 108 k-points, 864-point k-mesh for the density of states): 38 s on 16 vCPUs (AMD EPYC).", "Together these used 25 vCPU-minutes."]}}